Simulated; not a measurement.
{"formula": "SrSnO3", "space_group": "Imma", "property": "effective masses", "method": {"name": "r²SCAN without spin–orbit coupling or phonons, as the bare bands' conductivity masses, averaged over each edge's carriers at 300 K", "program": "The DFT code and BoltzTraP2 26.3.1", "known_error": "In our tests against HSE06 with spin–orbit coupling, r²SCAN's mean masses were 8% off for the electrons of 12 semiconductors and 13% off for the holes of nine, which were mostly too light."}, "notes": ["A carrier's mass is the harmonic mean over directions.", "The distance to the next band is the least at one k-point, among the states within 0.1 eV of the edge.", "Coordinates of k are in the reciprocal axes of the conventional cell.", "The remaining notes are on the crystal's structure and ground state.", "The gap in r²SCAN is typically 20 to 30% too narrow, by our tests."], "structure": {"cell": {"a": 5.717, "b": 8.05, "c": 5.763}, "sites": [["Sr", "4e", 0, 0.25, 0.4927], ["Sn", "4a", 0, 0, 0], ["O", "4e", 0, 0.25, 0.9267], ["O", "8g", 0.25, 0.0402, 0.25]], "relaxed_in": "r²SCAN", "starting_structure": "a calculated one from the Materials Project"}, "values": {"electron_mass_mₑ": 0.34, "electron_masses_by_direction_mₑ": {"along a": 0.3, "along b": 0.35, "along c": 0.37}, "electron_density_of_states_mass_mₑ": 0.34, "effective_density_of_conduction_states_at_300_K_per_cm3": 4.9e+18, "conduction_bottom_at": "Γ", "distance_to_the_next_conduction_band_eV": 3.79, "hole_mass_mₑ": 1.8, "hole_masses_by_direction_mₑ": {"along a": 1.3, "along c": 1.7, "along b": 3.2}, "hole_density_of_states_mass_mₑ": 4.8, "effective_density_of_valence_states_at_300_K_per_cm3": 2.6e+20, "valence_top_at": "zone-boundary point k = (0.5, 0, 0.5)", "distance_to_the_next_valence_band_eV": 0.14}, "ground_state": {"method": "r²SCAN", "program": "dft", "energy_above_hull_meV_per_atom": 0, "magnetic_order": "none"}, "run_times": {"this_property": ["r²SCAN single point with band energies, 2 runs (10 atoms, 4×4×4 k-mesh): 18 s (bands at 64 k-points) and 21 s (bands at 77 k-points) on 4 vCPUs (Intel Xeon).", "r²SCAN single point with band energies, 4 runs (10 atoms, 4×4×4 k-mesh): from 10 s (bands at 254 k-points) to 16 s (bands at 320 k-points) on 16 vCPUs (AMD EPYC), summing to 52 s.", "BoltzTraP2, band interpolation and Boltzmann transport (10 atoms, 6 bands, 648 irreducible k-points): 29 s on 4 vCPUs (AMD EPYC).", "Together these used 18 vCPU-minutes."]}}